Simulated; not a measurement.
{"property": "capture of carriers at a defect's level", "host": "monoclinic HfO₂", "formula": "HfO2", "space_group": "P2_1/c", "defect": "Si on a site of Hf next to Ta on a site of Hf", "symbol": "Si_Hf–Ta_Hf", "level": "(+1/0)", "method": "Every value is calculated by DFT, and not measured, in our plane-wave PAW DFT code. Each is under its method's name: the screened hybrid HSE06; DD-r²SCAN, which is r²SCAN with a share of 1/ε∞ = 0.22 of unscreened exact exchange; the middle-range hybrid HISS; or plain r²SCAN, whose gap is too narrow. The cell has 144 sites, on r²SCAN's lattice, with one mean-value k-point and smooth cutoffs centred on 510 eV (HSE06 and HISS) and 540 eV (DD-r²SCAN and r²SCAN). Each charge's start came from a search of many sites, shapes and spins in r²SCAN and HSE06, on an earlier build. HSE06 relaxed those starts. To find two states that a downhill path joins, one charge's structure is then given the other charge and relaxed. Each method relaxed both states at those spins, and followed each along the line through the minima, with closed shells kept unpolarised. Lower electronic states were searched for at both minima's structures, and not at the other points. The points take a looser SCF tolerance than the default, which moved a test's energy by under 0.2 meV. Where the carrier leaves its orbital on the defect, the difference of the two curves is extended as a straight line. Levels have Kumagai and Oba's correction (Phys. Rev. B 89, 195205), and count from that method's own band edges. The ions beyond the cell are added, as a second vibration that a point charge displaces, to the relaxation energies, Huang–Rhys factors, light, barriers and cross-sections. Cross-sections follow Alkauskas, Yan and Van de Walle (Phys. Rev. B 90, 075202), on each method's anharmonic curves. All take HSE06's electron–phonon coupling with the bands within 26 meV of the edge, uncorrected for the cell's charge, and a point charge's Sommerfeld factor at HSE06's harmonic mean mass. That analysis is by our own code. There is no spin–orbit coupling, dispersion term, vibrational entropy or narrowing of the gap by vibrations.", "lab_check": {"result": "This kind missed most of the marks that were set before it was compared with measurements. Only its levels passed. The figures are HSE06's, mostly for Si, Ge and GaN, and no gate oxide or silicon nitride was checked.", "levels": "Passed in HSE06 and DD-r²SCAN, and missed in the other two. 55 of 57 were found, and missed by 0.13 eV on average (10% of the gap), and by up to 0.67. DD-r²SCAN's missed by 0.13, HISS's by 0.18 and r²SCAN's by 0.28. Differences within a host missed by 0.14 eV, which is 90% of their mean size, though those over 0.2 eV had the right sign in 93% of pairs. The only three in oxides (Ga₂O₃ and ZnO) were all about 0.4 eV too shallow (34 to 71% of their depth). HSE06's gaps of GaN and AlN are 8% too narrow, and the other hybrids' 5 to 16% too wide. Oxides' gaps may be further off.", "relaxation_energies": "Missed. 20 were too large by 0.17 eV on average (53% of the measured mean), as an offset and not a factor, and the other hybrids' were larger still. In GaN about 0.07 eV of that comes from how the measured ones are defined. Changes within a host were good to 28%, and those over 0.1 eV had the right sign in 96% of pairs. Ten phonon energies were 37% too low, largely as they leave out the ions beyond the cell.", "light": "Missed. All 16 energies were too low, by 0.45 eV on average (17%; DD-r²SCAN's missed by 12% and HISS's by 11%) and by up to 1.3 in ZnO, though changes over 0.2 eV within a host all had the right sign. Ten widths in GaN were within 11% on average, but their order was unreliable.", "cross_sections": "Missed badly. 30 of 44 got a value. The 16 that release under three times their relaxation energy were off by a median factor of 10, and by up to 10⁵. The other 14 were off by a median factor of about 6,000, and by up to 10¹⁰ or more, nearly all too low, as were all 7 at attractive centres.", "barriers": "Missed. The cross-sections' own had a value for only 11, which missed by 0.02 eV on average, or as much as their size. Of the 16 classical barriers on the curves, 8 were under 0.1 eV, and the rest were 0.12 to 2.3 eV. So a high barrier or a small cross-section here doesn't show that the real capture is slow."}, "known_error": "A random sample, of 69 levels of 25 defects, was repeated in HSE06 in a cell about twice as large, at one k-point. In gaps over 2 eV the levels moved by 0.3% of the gap on average, the relaxation energies by 1.5% of their mean and the barriers by 5% of theirs. In narrower gaps those were 1.3%, 7% and 27%, the last mostly in a few cases. Cross-sections typically moved under twofold, but at worst by over 10⁵ (in Ge). By the later, fuller set of those repeats, about one in nine distances between the minima, and one in seven Huang–Rhys factors, moved by 10% or more. Searching 26 crossings in all coordinates changed their barriers by about 20% of their mean, and lowered 5 by over 0.1 eV. In a small cell, VASP's HSE06 repeated 172 sums of the two relaxation energies to 0.3% of their mean in the wider gaps, and to 0.5% in the narrower. In one more it ended in another electronic state, and was 55% higher. A barrier that rests on an extended curve is rough. Searching 61 defects again, with three times the random moves, found a lower state at 7 of their 183 stable charges (4%).", "definitions": "Q is the mass-weighted distance along the straight line from the higher charge's minimum (x = 0) to the lower's (x = 1). A charge's relaxation energy is its energy at the other's structure above its own minimum. Its phonon energy is from the cell's curvature along Q about that minimum, and its Huang–Rhys factor counts the phonons in its relaxation. A barrier on the curves is the least classical energy at which the two states meet, with the carrier at its band's edge. Tunnelling or a crossing off the line can make a real activation energy far lower, and a repulsive centre's field adds to it. Marcus's is (released − λ)²/4λ, for the mean relaxation energy λ, where the two are within twofold. A capture is inverted if it releases more than the final charge's relaxation energy. Light's energies are vertical ones, between the level and that band's edge. They're given where they lie in the gap and both charges keep the carrier on the defect, and don't show that it glows. A width is at half height, for a Gaussian. It takes one vibration along the line for all those in the cell, and so is narrower than they would give wherever soft and stiff ones both take part. A cross-section is for direct capture by many phonons alone, into one final structure, and is the coefficient over √(3kT/m), with the density-of-states mass. It leaves out capture through excited or hydrogen-like states, other vibrations, Auger capture and light, so a real one can be far larger. The carrier is taken to be in its band, though many oxides trap holes by themselves. A host's atom between the sites, with an empty site beside it, has sometimes just swung aside by about 1 Å, with its bonds whole. A small v is a vacancy.", "notes_with_values_in_HSE06_unless_they_name_another_method": ["In this host HSE06 traps a hole with no defect, about 0.11 eV from its band's edge. So a defect binds one only by as much as its level is deeper than that.", "Some of these results are doubtful; see the notes after them."], "band_gap_eV": {"HSE06": 5.72, "DD-r²SCAN": 6.58, "HISS": 6.58, "r²SCAN": 4.59}, "level_above_valence_band_eV": {"HSE06": 4.45, "DD-r²SCAN": 4.78, "HISS": 5.01, "r²SCAN": 3.62}, "distance_between_the_minima_u½Å": {"HSE06": 6.16, "DD-r²SCAN": 6.39, "HISS": 6.36, "r²SCAN": 6.03}, "longest_move_of_an_atom_Å": {"HSE06": 0.65, "DD-r²SCAN": 0.68, "HISS": 0.69, "r²SCAN": 0.61}, "part_of_each_relaxation_energy_from_ions_beyond_the_cell_eV": 0.28, "states": [{"charge": 1, "net_spin_μB": 0, "structure_in_HSE06": "One Ta lies on a 7-fold site of Hf, with 7 O at 1.94 to 2.26 Å. One Si lies on a 7-fold site of Hf, with 5 O at 1.73 to 1.89 Å. Those two atoms are 3.74 Å apart.", "relaxation_energy_eV": {"HSE06": 2.03, "DD-r²SCAN": 2.07, "HISS": 2.17, "r²SCAN": 1.88}, "phonon_energy_meV": {"HSE06": 38, "DD-r²SCAN": 39, "HISS": 40, "r²SCAN": 36}, "Huang_Rhys_factor": {"HSE06": 49.0, "DD-r²SCAN": 49.0, "HISS": 50.0, "r²SCAN": 47.0}}, {"charge": 0, "net_spin_μB": 1, "structure_in_HSE06": "One Ta lies on a 7-fold site of Hf, with 7 O at 1.97 to 2.23 Å. One Si lies 0.61 Å from a 7-fold site of Hf, with 3 O at 1.67 to 1.69 Å. Those two atoms are 4.00 Å apart.", "relaxation_is_a_rough_one_from_an_extended_curve_in": "r²SCAN", "relaxation_energy_eV": {"HSE06": 1.04, "DD-r²SCAN": 1.17, "HISS": 1.12}, "phonon_energy_meV": {"HSE06": 28, "DD-r²SCAN": 29, "HISS": 30, "r²SCAN": 27}, "Huang_Rhys_factor": {"HSE06": 30.0, "DD-r²SCAN": 34.0, "HISS": 31.0, "r²SCAN": 68.0}}], "electron_capture": {"reaction": "Si_Hf–Ta_Hf(+1) + e⁻ → Si_Hf–Ta_Hf(0)", "centre": "attractive", "energy_released_eV": {"HSE06": 1.26, "DD-r²SCAN": 1.8, "HISS": 1.56, "r²SCAN": 0.97}, "barrier_rests_on_an_extended_curve_in": "HSE06, DD-r²SCAN, HISS and r²SCAN", "barrier_on_the_curves_eV": {"HSE06": "0.1 to 0.2, by where the extension begins", "r²SCAN": "0.1 to 0.2, by where the extension begins"}, "Marcus's_barrier_eV": {"HSE06": 0.01, "DD-r²SCAN": 0.0, "HISS": 0.0, "r²SCAN": 0.13}, "emitted_light_eV": {"HSE06": 0.23, "DD-r²SCAN": 0.63, "HISS": 0.45}, "absorbed_light_that_frees_the_carrier_eV": {"HSE06": 3.3, "DD-r²SCAN": 3.87, "HISS": 3.73, "r²SCAN": 2.85}, "doubts_on_the_cross_section": "An attractive centre often captures much faster through its hydrogen-like states.", "direct_multiphonon_cross_section_at_300_K_cm²": {"DD-r²SCAN": 8.3e-16, "HISS": 5.7e-18}, "its_range_among_the_hybrids_in_decades": 2.2, "in_HSE06": {"coupling_eV_per_u½Å": 0.015, "coupling_taken_at": "Si_Hf–Ta_Hf(0)", "Sommerfeld_factor_at_300_K": 10.0}}, "hole_capture": {"reaction": "Si_Hf–Ta_Hf(0) + h⁺ → Si_Hf–Ta_Hf(+1)", "centre": "neutral", "energy_released_eV": {"HSE06": 4.45, "DD-r²SCAN": 4.78, "HISS": 5.01, "r²SCAN": 3.62}, "barrier_on_the_curves_eV": {"HSE06": "not found, as the level stops moving", "DD-r²SCAN": "not found, as the level stops moving", "HISS": "not found, as the level stops moving"}, "Marcus's_barrier_eV": {"HSE06": 1.39, "DD-r²SCAN": 1.54, "HISS": 1.73, "r²SCAN": 0.35}, "emitted_light_eV": {"HSE06": 2.42, "DD-r²SCAN": 2.71, "HISS": 2.84, "r²SCAN": 1.74}, "its_width_at_0_K_eV": {"HSE06": 0.43, "DD-r²SCAN": 0.43, "HISS": 0.43, "r²SCAN": 0.43}, "absorbed_light_that_frees_the_carrier_eV": {"HSE06": 5.49, "DD-r²SCAN": 5.95, "HISS": 6.13}, "direct_multiphonon_cross_section_at_300_K_cm²": {"r²SCAN": "under 1e-24"}, "in_HSE06": {"coupling_eV_per_u½Å": 0.014, "coupling_taken_at": "Si_Hf–Ta_Hf(0)", "Sommerfeld_factor_at_300_K": 1.0}}, "agreement_between_methods": {"the_level_lies": {"in the gap's upper half": "HSE06, DD-r²SCAN, HISS and r²SCAN"}, "the_electron's_capture_is": {"inverted": "HSE06, DD-r²SCAN and HISS", "not inverted": "r²SCAN"}, "the_hole's_capture_is": {"inverted": "HSE06, DD-r²SCAN, HISS and r²SCAN"}, "range_of_λ_among_the_hybrids_as_percent_of_its_mean": 7}, "atoms_in_HSE06": {"orbital_that_takes_the_carrier": "By Löwdin's projections at x = 0.5 and one k-point, which can make like atoms differ, it has 46% on Si1 (mostly s), 7% on Ta1 (mostly d) and 5% on O5 (mostly p), and 4% on the half of the atoms that is furthest from the defect.", "bonds_and_near_distances_that_change_most_Å_from_+1_to_0": ["O5–Si1 1.886 → 2.769", "O4–Si1 1.860 → 2.635", "Hf4–O5 2.730 → 2.145", "Hf1–O4 2.384 → 2.142", "Hf3–O4 2.398 → 2.157", "O5–Ta1 2.262 → 2.041"], "columns": "atom | place at x = 0, in Å from the defect's middle | move to x = 1, in Å | moments at x = 0 and 1, in μB | Bader charges likewise", "nearest_atoms": ["Ta1 | -0.99 -0.19 -1.57 | 0.01 -0.10 -0.01 | 0.00 0.02 | 3.10 3.09", "Si1 | 0.99 0.19 1.57 | 0.36 0.14 0.04 | 0.00 0.56 | 3.26 2.52", "O2 | 2.36 -0.89 1.71 | 0.21 0.08 -0.03 | 0.00 0.06 | -1.49 -1.53", "O3 | 1.53 0.77 3.19 | 0.06 0.08 0.01 | 0.00 0.04 | -1.47 -1.53", "O4 | -0.53 1.11 2.14 | -0.35 0.28 0.39 | 0.00 0.04 | -1.50 -1.38", "O5 | 0.15 -0.87 0.26 | -0.11 -0.48 -0.42 | 0.00 0.04 | -1.47 -1.33", "O7 | -0.57 1.39 -0.53 | 0.08 -0.16 0.12 | 0.00 0.02 | -1.30 -1.32", "O8 | -2.67 0.78 -1.90 | 0.01 0.00 0.01 | 0.00 0.00 | -1.32 -1.33", "O9 | 0.50 -1.34 -2.44 | 0.05 0.01 -0.16 | 0.00 0.00 | -1.38 -1.38", "O10 | -1.71 -0.90 -3.43 | -0.01 -0.02 -0.01 | 0.00 0.00 | -1.34 -1.34", "O11 | 0.08 1.21 -2.89 | -0.01 0.01 0.03 | 0.00 0.00 | -1.39 -1.39", "O12 | -0.28 -1.43 2.70 | -0.10 -0.05 -0.03 | 0.00 0.03 | -1.39 -1.36", "Hf1 | 0.40 2.30 3.98 | -0.09 0.04 0.05 | 0.00 0.01 | 2.78 2.78", "Hf2 | 1.19 2.28 -1.22 | -0.01 0.00 0.01 | 0.00 0.01 | 2.77 2.78", "Hf3 | -1.83 -0.29 3.58 | 0.01 0.04 -0.02 | 0.00 0.01 | 2.77 2.78", "Hf4 | 1.28 -2.88 -1.20 | -0.07 0.05 0.02 | 0.00 0.01 | 2.75 2.77"]}, "curves_in_HSE06": {"columns": "x | Q in u½Å | the cell's energy in eV above its own minimum, of Si_Hf–Ta_Hf(+1) | of Si_Hf–Ta_Hf(0). Brackets mark a point that the curve leaves out, as one charge's electrons are changing their state there or before it, and a dash one that wasn't obtained.", "points": ["-0.45 | -2.77 | 2.671 | (3.369)", "-0.36 | -2.23 | 1.458 | (2.173)", "-0.26 | -1.61 | 0.634 | (1.366)", "-0.19 | -1.15 | 0.284 | (1.026)", "0.00 | 0.00 | 0.000 | (0.755)", "0.17 | 1.03 | 0.128 | (0.873)", "0.33 | 2.05 | 0.401 | (0.983)", "0.50 | 3.08 | 0.723 | 0.697", "0.67 | 4.11 | 1.053 | 0.345", "0.83 | 5.13 | 1.387 | 0.093", "1.00 | 6.16 | 1.747 | 0.000", "1.21 | 7.44 | 2.296 | 0.169", "1.39 | 8.53 | 2.939 | 0.627", "1.56 | 9.61 | 3.825 | 1.428", "1.74 | 10.68 | 5.041 | 2.630"]}, "host_crystal": {"primitive_cell_Å": ["5.1136 0.0000 -0.0068", "0.0000 5.1816 0.0000", "-0.8647 0.0000 5.2237"], "supercell_matrix": [[-1, 2, -1], [1, 2, 1], [2, -1, -1]], "nearest_image_Å": 12.4, "means_over_directions_in_r²SCAN": {"optical_permittivity": 4.55, "static_permittivity": 17.6, "mean_longitudinal_optical_phonon_meV": 83}, "masses_of_one_band_and_valley_in_HSE06": {"electron": {"density_of_states": 1.6, "harmonic_mean": 1.3}, "hole": {"density_of_states": 3.1, "harmonic_mean": 2.7}}}, "notes_on_the_results": {"notes_with_values_in_HSE06_unless_they_name_another_method": ["This Si_Hf–Ta_Hf(+1) lies 0.24 eV above the lowest that was found at that charge, and so is metastable. The level between the two charges' lowest states is at 4.69 eV from the valence band's edge.", "In HSE06, DD-r²SCAN and HISS the level stops moving along the line before it reaches the valence band. An excited state, which an extended curve may follow, or other motions could still take it there, so this doesn't show that holes are captured slowly.", "In HSE06, DD-r²SCAN, HISS and r²SCAN the carrier changes its orbital on the defect between the minima. The curves keep to one orbital, so barriers beyond that change are less sure.", "In HSE06, DD-r²SCAN, HISS and r²SCAN an atom moves by over 0.6 Å, so one straight vibration describes the change only roughly."]}, "run_times": ["HSE06 relaxation and search for lower electronic states in our DFT code, 4 runs (144 atoms): 31 to 53 s each on one H100.", "HSE06 in our DFT code: both charges' relaxations, the points of both curves, and the searches for lower electronic states (144 atoms): 340 s on one H100.", "HSE06 relaxation of the perfect supercell, and band edges in the primitive cell, in our DFT code (144 atoms): 19 s on one H200.", "HSE06 electron–phonon couplings with the band edges in our DFT code (144 atoms): 121 s on one H100.", "DD-r²SCAN in our DFT code: both charges' relaxations, the points of both curves, and the searches for lower electronic states (144 atoms): 345 s on one H100.", "DD-r²SCAN relaxation of the perfect supercell, and band edges in the primitive cell, in our DFT code (144 atoms): 17 s on one H200.", "HISS in our DFT code: both charges' relaxations, the points of both curves, and the searches for lower electronic states (144 atoms): 374 s on one H100.", "HISS relaxation of the perfect supercell, and band edges in the primitive cell, in our DFT code (144 atoms): 49 s on one H200.", "r²SCAN in our DFT code: both charges' relaxations, the points of both curves, and the searches for lower electronic states (144 atoms): 1,245 s on 32 vCPUs (Intel Xeon 6975P-C).", "r²SCAN relaxation of the perfect supercell, and band edges in the primitive cell, in our DFT code (144 atoms): 20 s on 32 vCPUs (AMD EPYC)."]}